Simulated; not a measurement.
{"formula": "BaLaCuS3", "space_group": "Pnma", "property": "Bader charges", "method": {"name": "r²SCAN+rVV10, with Bader's analysis of the density", "program": "our DFT code", "known_error": "In our tests on over 100 crystals, our DFT code's and VASP's mean charges of an element differed by 0.01 e in the median, and by about 0.3 e at most, in perchlorates, where our DFT code's match a calculation with all the electrons."}, "notes": ["A Bader charge is not an oxidation state: in a salt it's usually smaller, and in an alloy it also counts how the atoms share the space.", "Our own script averages the atoms' charges, and gives any maximum of the density on a bond between two like atoms of a non-metal or metalloid to those atoms.", "The remaining notes are on the crystal's structure and ground state.", "A crystal with this formula and space group has been made, but this one began from another, predicted structure, and needn't have the same arrangement of atoms.", "r²SCAN+rVV10 puts Cu's and Ag's filled d levels too high, so such a compound's gap is typically 0.6 to 1.1 eV too narrow, and can close."], "caution": "The crystal's structure or ground state is in some doubt; see the notes after the results.", "values": {"mean_charges_e": {"Ba": 1.48, "La": 1.88, "Cu": 0.41, "S": -1.25}, "mean_basin_volumes_Å3": {"Ba": 26.1, "La": 20.8, "Cu": 14.0, "S": 29.0}}, "structure": {"cell": {"a": 10.907, "b": 4.132, "c": 13.128}, "sites": [["Ba", "4c", 0.2086, 0.25, 0.0073], ["La", "4c", 0.4887, 0.25, 0.7748], ["Cu", "4c", 0.2642, 0.25, 0.2836], ["S", "4c", 0.1051, 0.25, 0.4024], ["S", "4c", 0.2475, 0.25, 0.6867], ["S", "4c", 0.4487, 0.25, 0.3726]], "relaxed_in": "r²SCAN+rVV10", "starting_structure": "a calculated one from the Open Quantum Materials Database"}, "ground_state": {"method": "r²SCAN+rVV10", "program": "our DFT code", "energy_above_hull_meV_per_atom": 14, "magnetic_order": "none"}, "notes_on_the_results": {"notes": ["The remaining notes are on the crystal's structure and ground state.", "The crystal lies 14 meV per atom above another structure of this formula, one from the Materials Project in space group Pnma too but with its atoms arranged differently."]}, "run_times": {"this_property": ["Our DFT code, r²SCAN+rVV10 single point with Bader charges (24 atoms, 72 k-points): 24 s on 16 vCPUs (AMD EPYC)."]}}